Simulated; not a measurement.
{"formula": "Ra2PtScO6", "space_group": "Fm-3m", "property": "relaxed structure and formation energy", "method": {"name": "r²SCAN", "program": "our DFT code", "known_error": "On oxides and halides in our tests, it missed measured formation enthalpies by 0.07 eV per atom and volumes by 1% on average."}, "notes": ["A learned potential took the relaxation's first steps, and DFT finished it. No distortion of lower symmetry was looked for, except any that an order of spins or orbitals brings, so the crystal may be unstable against one.", "The values with spin–orbit coupling rest on a further run, with no atom moved and the spins started along c. All the others leave it out. In our tests on six compounds, our DFT code and VASP differed by 0.01 eV per atom on average in the coupling's effect on the formation energy.", "The hull is built from a list of measured and predicted phases of these elements, in the same method. Most of those were relaxed by a learned potential and then loosely by DFT, which in a few left the potential's cell as it was.", "In our tests the cohesive energies of 22 transition metals missed by 0.4 eV per atom on average, and a compound carries its elements' errors in proportion.", "The states at the Fermi level are averaged over about 0.1 eV.", "The formation energy is relative to bcc Ra, fcc Pt, hcp Sc (ferromagnetic in r²SCAN, unlike the real metal; the moments lower that metal by about 40 meV per Sc atom) and O₂ molecules.", "Our list of phases has no other structure of this formula, so none was compared.", "Nearly all the compounds of Ra from which the hull is built are copies of like elements' compounds, so a missing competing phase is likelier than usual.", "Radium has no stable isotope, so this crystal is radioactive.", "Without a U, r²SCAN can turn an insulating oxide or halide with moments into a metal.", "r²SCAN can give a metal moments that are too large, or that the real one lacks, and can choose the wrong order."], "caution": "Some of these results are doubtful; see the notes after them.", "structure": {"cell": {"a": 8.26}, "sites": [["Ra", "8c", 0.25, 0.25, 0.25], ["Pt", "4a", 0, 0, 0], ["Sc", "4b", 0.5, 0.5, 0.5], ["O", "24e", 0.2433, 0, 0]], "relaxed_in": "r²SCAN", "before_relaxation": {"source": "a guess, made by putting other elements into another crystal's structure, with its cell estimated from like compounds, by learned potentials and a fit to DFT's volumes", "space_group": "Fm-3m", "cell": {"a": 8.274}, "sites": [["Ra", "8c", 0.25, 0.25, 0.25], ["Pt", "4a", 0, 0, 0], ["Sc", "4b", 0.5, 0.5, 0.5], ["O", "24e", 0.2451, 0, 0]]}}, "values": {"formation_energy_eV_per_atom": -2.415, "energy_above_hull_meV_per_atom": 0, "cohesive_energy_eV_per_atom": 5.38, "band_gap_eV": 0.0, "states_at_fermi_level_per_eV_per_atom": 0.5, "unenhanced_sommerfeld_coefficient_mJ_per_K2_per_mol_of_atoms": 1.18, "density_g_per_cm3": 9.29, "volume_Å3_per_atom": 14.09, "magnetic_order": "ferromagnetic", "kind_of_order_is_decided_in_this_method": true, "net_moment_μB_per_formula_unit": 1.0, "formation_energy_with_spin_orbit_eV_per_atom": -2.43, "band_gap_with_spin_orbit_eV": 0.0, "states_at_fermi_level_with_spin_orbit_per_eV_per_atom": 0.56, "dimensions_of_bonding": 3, "is_polar": false, "nearest_neighbours_Å": {"Pt–O": 2.01, "Sc–O": 2.12, "Ra–O": 2.92}, "neighbours": {"Ra": "12 O at 2.92 Å [RaO₁₂ cuboctahedron]", "Pt": "6 O at 2.01 Å [PtO₆ octahedron]", "Sc": "6 O at 2.12 Å [ScO₆ octahedron]", "O": "1 Pt at 2.01 Å, 1 Sc at 2.12 Å (Pt–O–Sc 180°) and 4 Ra at 2.92 Å"}, "shortest_distances_of_other_pairs_Å": {"Ra–Pt": 3.58, "Ra–Sc": 3.58}, "lowest_mixture_of_other_formulas": [{"formula": "RaPtO3", "space_group": "P6_3mc", "share_of_atoms": 0.5, "formation_energy_eV_per_atom": -1.671, "structure_is_by_analogy": true}, {"formula": "Ra3Sc4O9", "space_group": "R-3m", "share_of_atoms": 0.267, "formation_energy_eV_per_atom": -3.443, "structure_is_by_analogy": true}, {"formula": "RaO2", "space_group": "I4/mmm", "share_of_atoms": 0.15, "formation_energy_eV_per_atom": -1.966, "structure_is_by_analogy": true}, {"formula": "Sc2O3", "space_group": "Ia-3", "share_of_atoms": 0.083, "formation_energy_eV_per_atom": -3.857, "structure_is_from": "the Materials Project"}], "energy_above_that_mixture_meV_per_atom": -45}, "notes_on_the_results": {"notes": ["Through its 12 O, Ra shares faces with 6 Ra, 4 Pt and 4 Sc, and corners with 12 Ra. Through its 6 O, Pt shares faces with 8 Ra, and corners with 6 Sc. Through its 6 O, Sc shares faces with 8 Ra, and corners with 6 Pt.", "The relaxed crystal is itself among the listed phases, one built by analogy with a form of Ba₂PtScO₆.", "The Pt ions lie on a symmetry axis and, by a rough count from the net moment, may have their d level partly filled. Uniform strains that split it led to no clearly lower state, but no run started from a Jahn–Teller distortion that alternates from ion to ion. So r²SCAN could have missed a gap that needs such a distortion, or an order of the orbitals or charges.", "Spin–orbit coupling takes its largest spin moment from 0.30 to 0.16 μB."]}, "run_times": {"relaxation_and_ground_state": ["The learned potential PET-MAD, first guess at the structure, which DFT may not use (10 atoms): 11 s on 4 vCPUs (AMD EPYC).", "Our DFT code, r²SCAN single point, 13 runs: from 6 s (10 atoms, 5×5×5 k-mesh, light settings) to 86 s (20 atoms, 64 k-points, spin-polarised, light settings) on 4 vCPUs (Intel Xeon), summing to 6.5 min.", "Our DFT code, r²SCAN single point, 3 runs (spin-polarised): from 42 s (20 atoms, 392 k-points) to 2.5 min (40 atoms, 256 k-points) on 16 vCPUs (Intel Xeon), summing to 4.5 min.", "Our DFT code, r²SCAN relaxation, 2 runs (spin-polarised, 5 steps): 23 s (10 atoms, 7×7×7 k-mesh) and 72 s (20 atoms, 392 k-points) on 16 vCPUs (AMD EPYC).", "Our DFT code, r²SCAN single point with band energies (10 atoms, 1,024 k-points, bands at 68 k-points, spin-polarised): 23 s on 16 vCPUs (Intel Xeon).", "Our DFT code, r²SCAN single point with band energies, 2 runs (10 atoms, 1,024 k-points, spin-polarised): 41 s (bands at 5 k-points) and 73 s (bands at 13 k-points) on 4 vCPUs (Intel Xeon).", "Our DFT code, r²SCAN single point with density of states (10 atoms, 5×5×5 k-mesh, 10×10×10 k-mesh for the density of states, spin-polarised): 24 s on 4 vCPUs (Intel Xeon).", "Our DFT code, r²SCAN+SOC single point with density of states (10 atoms, 5×5×5 k-mesh, 10×10×10 k-mesh for the density of states): 1.8 min on 16 vCPUs (Intel Xeon).", "Together these used 2.8 vCPU-hours."]}}